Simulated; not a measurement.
{"subject": "A step of wet etching: the Hf–O bond of Hf(OH)₃–OTi(OH)₃, attacked in water by HF with H₃O⁺, with 3 further water molecules", "context": "The cluster is a free molecule that stands for one site of doped or mixed HfO₂, with no lattice to hold it. A metal starts with at most four neighbours here, fewer than it has in many solids, and so may react far more easily than its film. Its levels include its uptake of water, which is taken to be fast, so they aren't like for like with a nonmetal's. It can take up only the case's own few waters, which it shares with any second metal, so it may still have too few. The etchant is met in acidified HF. Clusters and etchants are crossed systematically, so this needn't be a workable etch, and one step's rate isn't a film's etch rate.", "cluster_smiles": "[OH][Ti]([OH])([OH])[O:2][Hf:1]([OH])([OH])[OH]", "etchant_smiles": "[FH:3].[OH3+]", "numbered_atoms": "1 is the centre, 2 leaves it, and 3 or an atom like it attacks. Protons on N, O, S and halogens are free to move, so the names are of the starting forms.", "total_charge": 1, "method": {"search": "A learned potential (OrbMol-v2), with a correction for the solvent that we fitted to DFT, searched at random for the complexes, intermediates and saddles, with protons passing directly or by way of the other molecules. It kept only paths on which the named etchant breaks the named bond, though a water may bind the centre too, and which leave the cluster's other bonds whole. So an attack by another of the molecules, on another bond or on a capping group may be faster. It also left out structures with a further bridge to a metal, which can be much lower. Most of that search ran on a quicker network that we taught to copy the potential, which then refined the lowest. A second search tried more of the waters on each metal, and other ways of sharing them and their protons, at the minima and saddles of the likelier paths, and a third did so again at those that then seemed to decide the barrier. DFT converged those that seemed clearly lower, and ωB97M-V chose among them. B3LYP-D4 binds each of a metal's ligands about 10 kJ/mol more weakly than ωB97M-V. That, and its liking for H₃O⁺, were then allowed for in choosing those forms, the paths and the side wells. All structures are closed shells, so no path by way of radicals, or of the solid's own electrons and holes, was searched.", "structures_and_vibrations": "B3LYP-D4 in PySCF, in a C-PCM continuum of water with SMD's radii (but at least 2 Å for metals), then converged the lowest candidates, followed each saddle downhill to both its ends by relaxations in short steps, and gave the vibrations, by differences of its forces. Its basis is def2-SVP on H to F, and def2-TZVP on heavier atoms without the main groups' f functions, with diffuse functions on N, chalcogens and halogens. Every structure, vibration and energy here is from DFT or beyond. ", "energies": "Final energies are single points by PySCF, in the def2-TZVPD basis with density fitting, in SMD's continuum of water at 25 °C, with SMD18's radii for Br and I and at least 2 Å for each metal. Elements past Kr have def2's scalar-relativistic core potentials, and there is no other relativity, no spin–orbit coupling and no counterpoise correction. The second continuum is C-PCM, with 1.2 times the van der Waals radii (1.32 Å for H, and at least 2.4 Å for metals) and no surface tensions. The values in a vacuum are on the same structures. There most ions with two or more negative charges don't bind their last electrons, which only the basis holds in. CCSD(T) is a composite estimate of its basis limit in a vacuum, with ωB97M-V's solvation energy added: Hartree–Fock in quadruple zeta, MP2's correlation extrapolated from triple and quadruple zeta (both by PySCF), and Psi4's DLPNO-CCSD(T) less its local MP2 in triple zeta, with its normal cut-offs, but for a tight one on pairs and looser ones on triples. The bases are jun-cc-pV(n+d)Z for H, B to F and Al to Cl, cc-pwCVnZ for the d block, and aug-cc-pwCVnZ less its highest diffuse shell for the heavier p block, with core potentials from Cu on. The d block's outer cores and the heavier p block's d shells are correlated, and other cores are frozen. On 14 small reactions of ours, the local approximation was 0.014 eV (0.6% of their mean size) from canonical CCSD(T) on average, and at most 0.04 eV (3%), and bound every complex a little too weakly.", "charges_and_bond_orders": "Charges, Wiberg's bond orders (both in intrinsic atomic orbitals) and frontier levels are ωB97M-V's in SMD. Atoms are numbered by their lines in that point's own structure, and angles are in degrees.", "free_energies": "A free energy adds to each method's energy the zero-point and thermal terms of a rigid rotor and harmonic oscillator, with Grimme's free-rotor entropy for soft modes, at 1 mol/L. Each state is the lowest arrangement that was found for it, with no symmetry number or entropy of conformers, so values are for one bond. Changes of conformer and of hydrogen bonds, the moves of protons away from an intermediate's centre or within the reactants' and products' complexes, and a metal's uptake of water are all taken to be fast.", "barriers_and_rates": "The barrier is the largest rise in free energy along the path, from the separate reactants, their complex, or any intermediate that is reached before that rise's top. B3LYP-D4, with estimated thermal terms, judges which minima off the path are so reached. But where such a minimum seemed deep enough to raise the barrier, and its way in lay within about 30 kJ/mol of that top, ωB97M-V at 25 °C settles it for all methods. Every method's barrier is along the path that is lowest by ωB97M-V, which needn't be its own lowest. Rates are Eyring's, with no tunnelling or recrossing. The continuum is that of pure water at 25 °C at every temperature, which is a rough stand-in for a hot or concentrated bath, and its own entropy is counted in the energy. Bringing molecules together costs a gas's entropy here, so a barrier from the separate reactants probably grows too fast with temperature, by roughly 15 kJ/mol in 100 K, and these rates give no reliable activation energy."}, "known_errors": "These calculations missed their check against measurements, in every method. On 31 measured rates of molecules in water, ωB97M-V's barriers are 13 kJ/mol (17%) off on average, which is over a hundredfold in rate. It orders 49 of 53 clearly different pairs of molecules' rates rightly, but its differences are about as far off as the measured ones are large. Against 19 etch rates of Si, Ge and their compounds, each taken as one site's barrier, it's 27 kJ/mol (30%) off, and orders only 16 of 21 clear pairs rightly, so it doesn't predict selectivities. Its 22 activation energies are 30 kJ/mol (51%) too low on average. No molecule tested an oxidation, fluoride's attack on Si, or any bond of Si or Ge but Si–O, and nothing tested HfO₂, ZrO₂, a low-k film or any III–V compound but AlN. For metals, ωB97M-V's barriers are 15 kJ/mol (29%) too low on average for eight exchanges on dissolved Al and Ga. Against nine etch rates of metals' oxides they are 44 (54%) too low, and order only 8 of 14 clear pairs rightly. In our own tests, three new searches in place of the one, with an earlier and less thorough way of following them up, moved 102 barriers by 4 kJ/mol (6%) on average, 13 of them by over 10, and by at most 26. Converging and vibrating the structures again in a triple-zeta basis on every atom moved 21 smaller cases' barriers by 1.2 kJ/mol (1.4%) on average, and by at most 4. The forces leave out the grid's response. Adding it, on a finer grid, moved 34 structures' free energies by 0.3 kJ/mol on average (0.4% of a typical barrier), and by at most 3.", "separate_reactants": {"about": "The zero of every level is the cluster alone at 1 mol/L, and the etchant together with its waters at 1 mol/L, each in the continuum. That leaves out the coming together of HF and H₃O⁺ from a dilute bath, whose free energy is +21 kJ/mol by ωB97M-V at 1 mol/L, from three waters round each. Its metal has taken up no more water there, so the other levels include any that it then binds.", "cluster": {"centre": "Hf6", "centre's_charge": 1.89, "centre's_neighbours": [{"atoms": "Hf6–O5", "group": "O(Ti), which leaves", "length_ang": 1.998, "bond_order": 0.81, "charge": -0.8, "hydrogen_bonds_accepted": 0}, {"atoms": "Hf6–O7", "group": "OH", "length_ang": 1.988, "bond_order": 0.88, "charge": -0.87, "hydrogen_bonds_accepted": 0, "angle_from_the_leaving_atom": 112}, {"atoms": "Hf6–O8", "group": "OH", "length_ang": 1.979, "bond_order": 0.9, "charge": -0.86, "hydrogen_bonds_accepted": 0, "angle_from_the_leaving_atom": 114}, {"atoms": "Hf6–O9", "group": "OH", "length_ang": 2.001, "bond_order": 0.81, "charge": -0.85, "hydrogen_bonds_accepted": 1, "angle_from_the_leaving_atom": 101}], "highest_filled_eV": -10.966, "lowest_empty_eV": 0.52}, "etchant_with_its_waters": {"molecules": "HF + H₃O⁺ + 3 H₂O", "highest_filled_eV": -12.274, "imaginary_modes_counted_as_real_per_cm": ["30i"]}}, "mechanism": "binding first: the metal takes a new group, beside its waters or in place of one, and the bond breaks afterwards", "lowest_path_found": [{"point": "the reactants' complex", "molecules": "HfTiH₁₆O₁₁²⁺ + F⁻", "free_energy_at_25_C_kJ_per_mol": {"ωB97M-V": -102.6, "PBE0-D3(BJ)": -70.1, "r²SCAN-D4": -88.8, "LC-ωPBE-D3(BJ)": -94.6, "ωB97M-V in C-PCM": -134.5}, "energy_without_thermal_terms_by_ωB97M-V_kJ_per_mol": -189.7, "centre": "Hf6", "centre's_charge": 1.75, "centre's_neighbours": [{"atoms": "Hf6–O5", "group": "O(Ti), which leaves", "length_ang": 2.079, "bond_order": 0.6, "charge": -0.7, "hydrogen_bonds_accepted": 0}, {"atoms": "Hf6–O7", "group": "OH₂", "length_ang": 2.232, "bond_order": 0.4, "charge": -0.7, "hydrogen_bonds_accepted": 0, "angle_from_the_leaving_atom": 81}, {"atoms": "Hf6–O8", "group": "OH", "length_ang": 2.027, "bond_order": 0.76, "charge": -0.82, "hydrogen_bonds_accepted": 1, "angle_from_the_leaving_atom": 95}, {"atoms": "Hf6–O9", "group": "OH", "length_ang": 1.964, "bond_order": 0.97, "charge": -0.8, "hydrogen_bonds_accepted": 0, "angle_from_the_leaving_atom": 163}, {"atoms": "Hf6–O11", "group": "OH₂", "length_ang": 2.155, "bond_order": 0.49, "charge": -0.72, "hydrogen_bonds_accepted": 0, "angle_from_the_leaving_atom": 84}, {"atoms": "Hf6–O13", "group": "OH₂", "length_ang": 2.291, "bond_order": 0.33, "charge": -0.69, "hydrogen_bonds_accepted": 0, "angle_from_the_leaving_atom": 80}]}, {"point": "saddle 1", "what": "Between the two ends of its descents, Hf6–F10 forms.", "unstable_mode_per_cm": "109i", "that_mode_mostly_changes": ["Hf6–F10"], "free_energy_at_25_C_kJ_per_mol": {"ωB97M-V": -72.5, "PBE0-D3(BJ)": -33.3, "r²SCAN-D4": -56.2, "LC-ωPBE-D3(BJ)": -59.4, "ωB97M-V in C-PCM": -102.8}, "energy_without_thermal_terms_by_ωB97M-V_kJ_per_mol": -163.2, "centre": "Hf6", "centre's_charge": 1.75, "centre's_neighbours": [{"atoms": "Hf6–O5", "group": "O(Ti), which leaves", "length_ang": 2.082, "bond_order": 0.6, "charge": -0.7, "hydrogen_bonds_accepted": 0}, {"atoms": "Hf6–O8", "group": "OH", "length_ang": 1.982, "bond_order": 0.93, "charge": -0.82, "hydrogen_bonds_accepted": 0, "angle_from_the_leaving_atom": 101}, {"atoms": "Hf6–O9", "group": "OH", "length_ang": 1.999, "bond_order": 0.85, "charge": -0.86, "hydrogen_bonds_accepted": 0, "angle_from_the_leaving_atom": 159}, {"atoms": "Hf6–F10", "group": "F", "length_ang": 2.886, "bond_order": 0.09, "charge": -0.68, "hydrogen_bonds_accepted": 3, "angle_from_the_leaving_atom": 78}, {"atoms": "Hf6–O11", "group": "OH₂", "length_ang": 2.252, "bond_order": 0.38, "charge": -0.67, "hydrogen_bonds_accepted": 0, "angle_from_the_leaving_atom": 92}, {"atoms": "Hf6–O12", "group": "OH₂", "length_ang": 2.251, "bond_order": 0.37, "charge": -0.7, "hydrogen_bonds_accepted": 0, "angle_from_the_leaving_atom": 83}, {"atoms": "Hf6–O13", "group": "OH₂", "length_ang": 2.291, "bond_order": 0.34, "charge": -0.73, "hydrogen_bonds_accepted": 0, "angle_from_the_leaving_atom": 83}]}, {"point": "intermediate 1", "what": "an intermediate with the bond whole, and a new group other than water on the metal", "molecules": "HfTiH₁₄O₁₀F⁺ + H₂O", "free_energy_at_25_C_kJ_per_mol": {"ωB97M-V": -152.0, "PBE0-D3(BJ)": -115.5, "r²SCAN-D4": -132.9, "LC-ωPBE-D3(BJ)": -141.8, "ωB97M-V in C-PCM": -194.6}, "energy_without_thermal_terms_by_ωB97M-V_kJ_per_mol": -236.9, "centre": "Hf6", "centre's_charge": 1.76, "centre's_neighbours": [{"atoms": "Hf6–O5", "group": "O(Ti), which leaves", "length_ang": 2.102, "bond_order": 0.56, "charge": -0.69, "hydrogen_bonds_accepted": 0}, {"atoms": "Hf6–O7", "group": "OH₂", "length_ang": 2.265, "bond_order": 0.36, "charge": -0.71, "hydrogen_bonds_accepted": 0, "angle_from_the_leaving_atom": 79}, {"atoms": "Hf6–O8", "group": "OH₂", "length_ang": 2.278, "bond_order": 0.34, "charge": -0.72, "hydrogen_bonds_accepted": 0, "angle_from_the_leaving_atom": 83}, {"atoms": "Hf6–O9", "group": "OH", "length_ang": 1.997, "bond_order": 0.87, "charge": -0.86, "hydrogen_bonds_accepted": 0, "angle_from_the_leaving_atom": 164}, {"atoms": "Hf6–F10", "group": "F", "length_ang": 1.991, "bond_order": 0.69, "charge": -0.58, "hydrogen_bonds_accepted": 0, "angle_from_the_leaving_atom": 96}, {"atoms": "Hf6–O11", "group": "OH", "length_ang": 2.045, "bond_order": 0.73, "charge": -0.84, "hydrogen_bonds_accepted": 1, "angle_from_the_leaving_atom": 87}]}, {"point": "saddle 2", "what": "Between the two ends of its descents, H20 moves from O14 to O5 and H29 moves from O11 to O14.", "unstable_mode_per_cm": "579i", "that_mode_mostly_changes": ["O14–H20", "O5–H20"], "free_energy_at_25_C_kJ_per_mol": {"ωB97M-V": -96.4, "PBE0-D3(BJ)": -82.6, "r²SCAN-D4": -90.4, "LC-ωPBE-D3(BJ)": -94.8, "ωB97M-V in C-PCM": -124.6}, "energy_without_thermal_terms_by_ωB97M-V_kJ_per_mol": -169.4, "centre": "Hf6", "centre's_charge": 1.76, "centre's_neighbours": [{"atoms": "Hf6–O5", "group": "OH(Ti), which leaves", "length_ang": 2.215, "bond_order": 0.41, "charge": -0.77, "hydrogen_bonds_accepted": 0}, {"atoms": "Hf6–O7", "group": "OH₂", "length_ang": 2.292, "bond_order": 0.33, "charge": -0.71, "hydrogen_bonds_accepted": 0, "angle_from_the_leaving_atom": 85}, {"atoms": "Hf6–O8", "group": "OH₂", "length_ang": 2.226, "bond_order": 0.39, "charge": -0.71, "hydrogen_bonds_accepted": 0, "angle_from_the_leaving_atom": 80}, {"atoms": "Hf6–O9", "group": "OH", "length_ang": 1.951, "bond_order": 0.99, "charge": -0.8, "hydrogen_bonds_accepted": 0, "angle_from_the_leaving_atom": 167}, {"atoms": "Hf6–F10", "group": "F", "length_ang": 1.988, "bond_order": 0.68, "charge": -0.58, "hydrogen_bonds_accepted": 0, "angle_from_the_leaving_atom": 90}, {"atoms": "Hf6–O11", "group": "OH", "length_ang": 2.03, "bond_order": 0.77, "charge": -0.85, "hydrogen_bonds_accepted": 1, "angle_from_the_leaving_atom": 88}], "other_changing_bonds": [{"atoms": "O5–H20", "length_ang": 1.154, "bond_order": 0.47}, {"atoms": "O14–H20", "length_ang": 1.283, "bond_order": 0.35}]}, {"point": "intermediate 2", "what": "an intermediate with the bond whole, and a new group other than water on the metal", "molecules": "HfTiH₁₄O₁₀F⁺ + H₂O", "free_energy_at_25_C_kJ_per_mol": {"ωB97M-V": -134.5, "PBE0-D3(BJ)": -99.9, "r²SCAN-D4": -117.7, "LC-ωPBE-D3(BJ)": -124.7, "ωB97M-V in C-PCM": -170.2}, "energy_without_thermal_terms_by_ωB97M-V_kJ_per_mol": -221.5, "centre": "Hf6", "centre's_charge": 1.77, "centre's_neighbours": [{"atoms": "Hf6–O5", "group": "OH(Ti), which leaves", "length_ang": 2.186, "bond_order": 0.44, "charge": -0.8, "hydrogen_bonds_accepted": 0}, {"atoms": "Hf6–O7", "group": "OH", "length_ang": 2.035, "bond_order": 0.74, "charge": -0.83, "hydrogen_bonds_accepted": 1, "angle_from_the_leaving_atom": 88}, {"atoms": "Hf6–O9", "group": "OH₂", "length_ang": 2.263, "bond_order": 0.35, "charge": -0.72, "hydrogen_bonds_accepted": 0, "angle_from_the_leaving_atom": 84}, {"atoms": "Hf6–F10", "group": "F", "length_ang": 1.99, "bond_order": 0.68, "charge": -0.58, "hydrogen_bonds_accepted": 0, "angle_from_the_leaving_atom": 88}, {"atoms": "Hf6–O12", "group": "OH", "length_ang": 1.956, "bond_order": 0.98, "charge": -0.8, "hydrogen_bonds_accepted": 0, "angle_from_the_leaving_atom": 168}, {"atoms": "Hf6–O13", "group": "OH₂", "length_ang": 2.255, "bond_order": 0.37, "charge": -0.71, "hydrogen_bonds_accepted": 0, "angle_from_the_leaving_atom": 79}], "imaginary_modes_counted_as_real_per_cm": ["37i"]}, {"point": "saddle 3", "what": "Between the two ends of its descents, Hf6–O5 breaks.", "unstable_mode_per_cm": "91i", "that_mode_mostly_changes": ["O5–Hf6"], "free_energy_at_25_C_kJ_per_mol": {"ωB97M-V": -81.6, "PBE0-D3(BJ)": -46.3, "r²SCAN-D4": -70.6, "LC-ωPBE-D3(BJ)": -68.7, "ωB97M-V in C-PCM": -113.1}, "energy_without_thermal_terms_by_ωB97M-V_kJ_per_mol": -164.9, "centre": "Hf6", "centre's_charge": 1.82, "centre's_neighbours": [{"atoms": "Hf6–O5", "group": "OH(Ti), which leaves", "length_ang": 2.978, "bond_order": 0.1, "charge": -0.79, "hydrogen_bonds_accepted": 1}, {"atoms": "Hf6–O7", "group": "OH₂", "length_ang": 2.315, "bond_order": 0.32, "charge": -0.72, "hydrogen_bonds_accepted": 0, "angle_from_the_leaving_atom": 56}, {"atoms": "Hf6–O8", "group": "OH₂", "length_ang": 2.232, "bond_order": 0.38, "charge": -0.71, "hydrogen_bonds_accepted": 0, "angle_from_the_leaving_atom": 79}, {"atoms": "Hf6–O9", "group": "OH", "length_ang": 2.034, "bond_order": 0.75, "charge": -0.82, "hydrogen_bonds_accepted": 1, "angle_from_the_leaving_atom": 71}, {"atoms": "Hf6–F10", "group": "F", "length_ang": 1.977, "bond_order": 0.73, "charge": -0.56, "hydrogen_bonds_accepted": 0, "angle_from_the_leaving_atom": 159}, {"atoms": "Hf6–O12", "group": "OH₂", "length_ang": 2.288, "bond_order": 0.34, "charge": -0.68, "hydrogen_bonds_accepted": 0, "angle_from_the_leaving_atom": 127}, {"atoms": "Hf6–O13", "group": "OH", "length_ang": 1.987, "bond_order": 0.89, "charge": -0.85, "hydrogen_bonds_accepted": 0, "angle_from_the_leaving_atom": 81}]}, {"point": "the products' complex", "molecules": "TiH₈O₆ + HfH₈O₅F⁺", "free_energy_at_25_C_kJ_per_mol": {"ωB97M-V": -113.9, "PBE0-D3(BJ)": -80.9, "r²SCAN-D4": -102.1, "LC-ωPBE-D3(BJ)": -103.8, "ωB97M-V in C-PCM": -147.4}, "energy_without_thermal_terms_by_ωB97M-V_kJ_per_mol": -190.7, "centre": "Hf6", "centre's_charge": 1.78, "centre's_neighbours": [{"atoms": "Hf6–O5", "group": "OH(Ti), which leaves", "length_ang": 4.314, "bond_order": 0, "charge": -0.76, "hydrogen_bonds_accepted": 1}, {"atoms": "Hf6–O7", "group": "OH", "length_ang": 1.999, "bond_order": 0.86, "charge": -0.86, "hydrogen_bonds_accepted": 0}, {"atoms": "Hf6–O8", "group": "OH", "length_ang": 1.984, "bond_order": 0.9, "charge": -0.84, "hydrogen_bonds_accepted": 0}, {"atoms": "Hf6–O9", "group": "OH₂", "length_ang": 2.252, "bond_order": 0.37, "charge": -0.71, "hydrogen_bonds_accepted": 0}, {"atoms": "Hf6–F10", "group": "F", "length_ang": 1.989, "bond_order": 0.68, "charge": -0.58, "hydrogen_bonds_accepted": 0}, {"atoms": "Hf6–O12", "group": "OH₂", "length_ang": 2.227, "bond_order": 0.39, "charge": -0.71, "hydrogen_bonds_accepted": 0}, {"atoms": "Hf6–O13", "group": "OH₂", "length_ang": 2.246, "bond_order": 0.37, "charge": -0.71, "hydrogen_bonds_accepted": 0}], "imaginary_modes_counted_as_real_per_cm": ["58i"]}], "barrier": {"at_25_C_kJ_per_mol": {"ωB97M-V": 70.4, "PBE0-D3(BJ)": 69.2, "r²SCAN-D4": 62.2, "LC-ωPBE-D3(BJ)": 73.1, "ωB97M-V in C-PCM": 81.5}, "range_over_the_methods_kJ_per_mol": 19.3, "that_range_as_percent_of_ωB97M-V's_barrier": 27, "by_ωB97M-V_it_runs": "from intermediate 1 to saddle 3", "its_parts_by_ωB97M-V_kJ_per_mol": {"energy_in_a_vacuum": 80.1, "the_continuum": -8.2, "zero_point_energy": -3.7, "thermal_enthalpy": -1.9, "minus_T_times_entropy": 4.1}, "the_same_rise_by_the_structures'_B3LYP-D4_kJ_per_mol": 69.4}, "rates": [{"celsius": 25, "barrier_by_ωB97M-V_kJ_per_mol": 70.4, "log10_of_the_rate_per_second_with_1_mol_per_L_of_etchant_with_its_parts_together": {"ωB97M-V": 0.5, "PBE0-D3(BJ)": 0.7, "r²SCAN-D4": 1.9, "LC-ωPBE-D3(BJ)": 0.0, "ωB97M-V in C-PCM": -1.5}}, {"celsius": 80, "barrier_by_ωB97M-V_kJ_per_mol": 71.2, "log10_of_the_rate_per_second_with_1_mol_per_L_of_etchant_with_its_parts_together": {"ωB97M-V": 2.3, "PBE0-D3(BJ)": 2.5, "r²SCAN-D4": 3.6, "LC-ωPBE-D3(BJ)": 1.9, "ωB97M-V in C-PCM": 0.7}}], "another_path": {"mechanism": "binding first: the metal takes a new group, beside its waters or in place of one, and the bond breaks afterwards", "points": ["the reactants' complex", "saddle 1", "intermediate 1", {"point": "saddle 4", "what": "Between the two ends of its descents, Hf6–O5 breaks and H25 moves from O12 to O4.", "unstable_mode_per_cm": "86i", "that_mode_mostly_changes": ["O5–Hf6"], "free_energy_at_25_C_kJ_per_mol": {"ωB97M-V": -77.9, "PBE0-D3(BJ)": -38.4, "r²SCAN-D4": -61.1, "LC-ωPBE-D3(BJ)": -68.3, "ωB97M-V in C-PCM": -111.8}, "energy_without_thermal_terms_by_ωB97M-V_kJ_per_mol": -168.6, "centre": "Hf6", "centre's_charge": 1.77, "centre's_neighbours": [{"atoms": "Hf6–O5", "group": "O(Ti), which leaves", "length_ang": 2.875, "bond_order": 0.13, "charge": -0.65, "hydrogen_bonds_accepted": 1}, {"atoms": "Hf6–O7", "group": "OH", "length_ang": 2.003, "bond_order": 0.87, "charge": -0.85, "hydrogen_bonds_accepted": 0, "angle_from_the_leaving_atom": 155}, {"atoms": "Hf6–O9", "group": "OH", "length_ang": 2.08, "bond_order": 0.62, "charge": -0.86, "hydrogen_bonds_accepted": 1, "angle_from_the_leaving_atom": 80}, {"atoms": "Hf6–F10", "group": "F", "length_ang": 2.013, "bond_order": 0.63, "charge": -0.61, "hydrogen_bonds_accepted": 0, "angle_from_the_leaving_atom": 84}, {"atoms": "Hf6–O12", "group": "OH", "length_ang": 2.061, "bond_order": 0.7, "charge": -0.81, "hydrogen_bonds_accepted": 1, "angle_from_the_leaving_atom": 70}, {"atoms": "Hf6–O13", "group": "OH₂", "length_ang": 2.355, "bond_order": 0.3, "charge": -0.72, "hydrogen_bonds_accepted": 0, "angle_from_the_leaving_atom": 58}, {"atoms": "Hf6–O14", "group": "OH₂", "length_ang": 2.333, "bond_order": 0.32, "charge": -0.69, "hydrogen_bonds_accepted": 0, "angle_from_the_leaving_atom": 127}], "other_changing_bonds": [{"atoms": "O4–H25", "length_ang": 1.043, "bond_order": 0.61}, {"atoms": "O12–H25", "length_ang": 1.467, "bond_order": 0.22}]}, "the products' complex"], "barrier_at_25_C_kJ_per_mol": {"ωB97M-V": 74.2, "PBE0-D3(BJ)": 77.1, "r²SCAN-D4": 71.7, "LC-ωPBE-D3(BJ)": 73.5, "ωB97M-V in C-PCM": 82.8}}, "net_reaction": {"about": "That bond's reaction with the neutral reagent, between separate molecules in the continuum with no explicit water, each at 1 mol/L but for water, which is pure. Against eight measured equilibria, ωB97M-V's net reactions are 28 kJ/mol (109%) too favourable for the four in which HF replaces a borate's OH, and 6 (47%) off on average for the rest. Against the NBS tables (Wagman et al., J. Phys. Chem. Ref. Data 11, Suppl. 2, 1982), ωB97M-V in SMD hydrates a lone HF 14 kJ/mol (43%) too weakly, and a water 4 kJ/mol (16%) too strongly, which by itself makes the side with HF too high.", "smiles": "F + [OH][Ti]([OH])([OH])[O][Hf]([OH])([OH])[OH] >> [OH][Hf]([OH])([OH])[F] + [OH][Ti]([OH])([OH])[OH]", "free_energy_at_25_C_kJ_per_mol": {"ωB97M-V": -40.9, "PBE0-D3(BJ)": -37.7, "r²SCAN-D4": -40.8, "LC-ωPBE-D3(BJ)": -43.0, "CCSD(T)": -28.3, "ωB97M-V in C-PCM": -39.4}, "energy_without_thermal_terms_by_ωB97M-V_kJ_per_mol": -20.8}, "starts_in_the_search": 10440, "series": ["Hf(OH)₃ bound to a metal through O, in which what changes is the group that leaves", "Hf(OH)₃–OTi(OH)₃ with each etchant"], "structures_ang": {"the separate cluster": ["O -1.868 -0.733 -0.829", "Ti -1.144 0.907 -1.167", "O -2.305 2.249 -0.706", "O -0.776 1.115 -2.953", "O 0.347 0.923 -0.173", "Hf 1.248 -0.377 1.048", "O 1.393 0.320 2.903", "O 3.083 -0.868 0.492", "O -0.031 -1.913 0.957", "H -1.356 -1.322 -0.225", "H -2.682 2.378 0.179", "H -0.194 0.531 -3.464", "H 0.647 0.546 3.477", "H 3.427 -0.907 -0.412", "H 0.211 -2.847 0.873"], "the reactants' complex": ["O -2.632 0.588 -1.627", "Ti -1.514 0.543 -0.158", "O -2.402 -1.311 0.481", "O -0.710 2.272 -0.168", "O -0.096 -0.252 -0.786", "Hf 1.915 -0.414 -0.287", "O 1.812 1.801 -0.546", "O 1.629 -0.166 1.704", "O 3.875 -0.509 -0.381", "F -0.696 -3.151 0.565", "O 1.492 -2.525 -0.190", "O -0.903 0.410 1.908", "O 2.046 -0.493 -2.573", "O -3.260 1.417 0.971", "H -3.560 0.867 -1.586", "H -3.133 -1.610 -0.081", "H -1.125 3.024 0.280", "H 2.436 2.358 -0.054", "H 0.515 -2.829 0.152", "H -3.825 2.046 0.494", "H 0.875 2.151 -0.368", "H 2.156 -3.144 0.150", "H 4.749 -0.523 -0.785", "H 2.264 0.219 2.324", "H 0.084 0.200 1.960", "H -1.358 -0.272 2.426", "H 1.299 -0.202 -3.122", "H 2.859 -0.253 -3.046", "H -3.063 1.834 1.825", "H -1.726 -2.075 0.515"], "saddle 1": ["O 0.632 1.458 -2.673", "Ti 0.070 0.049 -1.611", "O -0.209 -1.968 -0.954", "O -1.727 0.489 -1.252", "O 0.714 0.482 -0.054", "Hf 0.356 0.720 1.983", "O -0.755 -0.965 -3.469", "O 1.849 1.925 2.483", "O -0.297 0.289 3.823", "F -0.484 -2.006 1.542", "O -0.681 2.692 1.655", "O 1.736 -1.052 2.133", "O -1.797 0.243 1.366", "O 1.831 -1.000 -2.369", "H 0.510 1.432 -3.635", "H -1.934 0.380 0.381", "H -2.445 0.341 -1.885", "H -1.427 -0.465 -3.960", "H 2.163 2.732 2.054", "H -0.089 -1.223 -4.126", "H -0.930 -0.359 4.156", "H 2.116 -1.220 3.012", "H -1.649 2.767 1.635", "H -0.333 3.505 2.056", "H 1.039 -1.753 1.969", "H -0.903 -2.480 -1.397", "H -1.744 -0.735 1.465", "H -0.356 -2.045 0.048", "H 2.117 -1.771 -1.853", "H 2.623 -0.460 -2.526"], "intermediate 1": ["O -1.650 1.667 -1.236", "Ti -1.300 0.396 0.090", "O 0.741 2.013 -2.583", "O -0.241 1.373 1.296", "O -0.046 -0.488 -0.700", "Hf 1.785 -1.456 -0.336", "O 2.383 0.032 -1.936", "O 2.124 0.335 1.032", "O 3.704 -1.845 0.053", "F 1.568 -2.860 -1.731", "O 0.832 -2.446 1.178", "O -1.483 -1.245 1.487", "O -3.025 1.182 1.296", "O -2.983 -0.723 -0.727", "H -2.287 2.384 -1.091", "H -0.127 1.958 -2.113", "H -0.569 2.097 1.848", "H 1.776 0.801 -2.165", "H 1.279 0.829 1.266", "H -3.088 -0.683 -1.692", "H 3.296 0.352 -1.986", "H 1.283 -2.888 1.911", "H 4.449 -1.401 0.476", "H 2.605 0.174 1.858", "H -0.618 -1.768 1.499", "H -1.707 -1.029 2.405", "H -3.878 0.732 1.184", "H -2.902 1.286 2.253", "H -3.020 -1.662 -0.483", "H 1.100 2.883 -2.353"], "saddle 2": ["O -3.050 1.414 -1.598", "Ti -1.575 1.519 -0.590", "O -0.584 3.018 -0.983", "O -2.017 1.557 1.197", "O -0.485 0.082 -0.837", "Hf 1.649 -0.279 -1.307", "O 1.880 1.997 -1.156", "O 1.763 -0.219 0.915", "O 3.596 -0.387 -1.350", "F 1.288 0.095 -3.226", "O 1.217 -2.261 -1.369", "O -0.275 -0.011 2.568", "O -1.374 -2.492 2.118", "O -1.320 -2.177 -0.528", "H -3.374 0.698 -2.169", "H -0.838 3.668 -1.659", "H -2.934 1.538 1.516", "H 1.032 2.515 -1.091", "H 2.601 -0.182 1.400", "H -0.975 -0.948 -0.662", "H 2.469 2.335 -0.463", "H 1.876 -2.962 -1.271", "H 4.540 -0.291 -1.196", "H 1.007 -0.120 1.569", "H -0.084 0.323 3.458", "H -0.929 0.617 2.167", "H -2.263 -2.536 2.503", "H -1.013 -1.616 2.396", "H -0.443 -2.547 -0.812", "H -1.385 -2.348 0.457"], "intermediate 2": ["O -2.102 0.415 1.464", "Ti -0.225 1.443 1.043", "O -0.906 1.871 -0.646", "O 1.547 1.939 0.748", "O 0.332 -0.444 0.571", "Hf -0.347 -1.986 -0.823", "O -2.229 -1.670 -0.117", "O 0.282 0.635 3.061", "O -0.711 -0.226 -2.199", "F 0.224 -3.353 0.506", "O -0.824 2.869 1.986", "O -0.656 -3.202 -2.324", "O 1.778 -1.700 -1.522", "O 2.832 0.684 -1.292", "H -2.891 0.974 1.398", "H -1.821 2.190 -0.702", "H 2.413 1.167 -0.533", "H -3.034 -1.784 -0.642", "H 0.227 -0.331 3.147", "H -0.070 -0.092 -2.915", "H -1.001 3.043 2.923", "H -2.259 -0.383 0.867", "H -0.776 0.643 -1.695", "H -0.215 0.994 3.813", "H -0.658 -3.678 -3.160", "H 1.207 -0.651 0.934", "H 2.028 -2.062 -2.386", "H 2.214 -0.792 -1.436", "H 1.858 2.812 1.033", "H 3.782 0.676 -1.101"], "saddle 3": ["O 1.751 1.216 -0.612", "Ti 0.107 1.600 -1.420", "O 0.035 -0.387 -2.477", "O -0.279 3.265 -0.721", "O -0.908 0.547 -0.181", "Hf 0.058 -1.778 1.409", "O -0.552 0.258 2.327", "O 1.922 -0.563 1.240", "O 0.365 -2.148 -0.567", "F 0.640 -3.625 1.804", "O -2.123 1.644 -2.454", "O 0.654 -1.775 3.618", "O -1.895 -2.140 1.473", "O 0.632 2.204 -3.077", "H 2.574 1.630 -0.915", "H 0.710 -0.513 -3.161", "H -0.603 3.360 0.189", "H -1.339 0.233 2.894", "H 2.227 -0.117 2.047", "H 0.986 -2.839 -0.838", "H -2.224 0.843 -2.994", "H -2.185 2.376 -3.088", "H 0.173 -1.112 -1.791", "H 1.913 0.143 0.507", "H 1.235 -2.470 3.968", "H -1.741 0.133 -0.449", "H -2.625 -1.530 1.643", "H -0.826 0.697 1.471", "H 0.862 -0.956 4.097", "H 0.455 1.807 -3.943"], "the products' complex": ["O -1.212 -1.036 -0.033", "Ti 0.298 -1.528 0.989", "O 1.316 -2.622 2.045", "O 1.576 -1.065 -0.299", "O 0.320 0.047 1.993", "Hf 0.080 2.829 -1.296", "O -1.581 3.934 -1.182", "O 0.375 2.974 -3.252", "O 1.820 1.481 -0.819", "F 1.403 4.211 -0.753", "O -1.399 -2.416 2.338", "O -0.880 0.870 -1.747", "O -0.459 2.230 0.801", "O -0.087 -3.566 -0.148", "H -1.993 -1.579 -0.214", "H -0.141 1.395 1.271", "H 2.441 -1.506 -0.299", "H -2.109 4.159 -0.404", "H 0.691 -4.146 -0.165", "H 2.539 1.817 -0.261", "H 1.731 0.494 -0.628", "H 0.005 2.591 -4.057", "H 0.986 0.181 2.686", "H -2.268 -2.534 1.921", "H -0.696 0.456 -2.604", "H -1.023 0.125 -1.074", "H -1.347 2.429 1.136", "H -1.195 -3.267 2.758", "H -0.334 -3.439 -1.078", "H 1.143 -3.517 2.375"], "saddle 4": ["O 0.700 2.786 2.171", "Ti 0.197 1.785 0.686", "O -1.015 3.818 -0.060", "O -1.715 1.314 1.269", "O 0.789 0.263 1.015", "Hf -0.271 -2.266 0.150", "O -1.676 -3.681 -0.045", "O 1.818 2.706 -0.390", "O -0.498 -1.174 -1.605", "F 0.611 -2.956 1.823", "O -0.350 1.346 -1.294", "O -1.726 -1.184 1.131", "O 1.969 -1.653 -0.239", "O 0.808 -3.890 -1.130", "H -2.586 -1.605 1.274", "H -1.360 4.335 0.686", "H -2.464 1.731 0.815", "H -1.649 -4.470 -0.602", "H 2.619 2.915 0.118", "H -0.457 0.335 -1.472", "H -1.091 1.817 -1.704", "H 0.516 3.739 2.189", "H 0.038 -1.398 -2.379", "H 2.111 2.270 -1.208", "H -1.824 0.278 1.219", "H 2.626 -2.169 0.257", "H 1.932 -0.768 0.199", "H 0.618 -4.834 -1.011", "H -0.425 4.428 -0.532", "H 1.755 -3.822 -1.333"]}, "run_times": ["search by a learned potential (OrbMol-v2) plus a model of solvation (30 atoms): 876 s on 32 vCPUs (AMD EPYC).", "convergence of saddles, with the descents to their ends, by B3LYP-D4 in C-PCM water, in PySCF, 8 runs (30 atoms): 655 to 1,773 s each on 16 vCPUs (AMD EPYC).", "relaxation of the lowest candidates by B3LYP-D4 in C-PCM water, in PySCF, 9 runs (30 atoms): 195 to 1,598 s each on 16 vCPUs (AMD EPYC, Intel Xeon).", "search by a learned potential (OrbMol-v2) plus a model of solvation, 5 runs (15 to 30 atoms): 175 to 1,962 s each on 16 vCPUs (AMD EPYC, Intel Xeon).", "vibrations by B3LYP-D4 in C-PCM water, in PySCF, 11 runs (30 atoms): 1,096 to 1,852 s each on 32 vCPUs (AMD EPYC, Intel Xeon).", "def2-TZVPD single points in PySCF, in four functionals in SMD water, and in ωB97M-V also in C-PCM and a vacuum, 15 runs (30 atoms): 957 to 1,821 s each on 8 vCPUs (AMD EPYC, Intel Xeon).", "relaxation of the lowest candidates by B3LYP-D4 in C-PCM water, in PySCF (15 atoms): 402 s on 8 vCPUs (AMD EPYC).", "vibrations by B3LYP-D4 in C-PCM water, in PySCF (15 atoms): 291 s on 16 vCPUs (AMD EPYC).", "relaxation of the lowest candidates by B3LYP-D4 in C-PCM water, in PySCF, 8 runs (2 to 15 atoms): 12 to 165 s each on 4 vCPUs (AMD EPYC, Intel Xeon).", "vibrations by B3LYP-D4 in C-PCM water, in PySCF, 4 runs (2 to 15 atoms): 7 to 311 s each on 4 vCPUs (AMD EPYC).", "search by a learned potential (OrbMol-v2) plus a model of solvation, 3 runs (2 to 9 atoms): 11 to 249 s each on 4 vCPUs (AMD EPYC, Intel Xeon).", "def2-TZVPD single points in PySCF, in four functionals in SMD water, and in ωB97M-V also in C-PCM and a vacuum, 5 runs (2 to 15 atoms): 11 to 502 s each on 4 vCPUs (AMD EPYC)."]}